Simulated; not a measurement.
{"formula": "Rb2BaThO4", "space_group": "P2/m", "property": "effective masses", "method": {"name": "r²SCAN without spin–orbit coupling or phonons, as the bare bands' conductivity masses, averaged over each edge's carriers at 300 K", "program": "The DFT code and BoltzTraP2 26.3.1", "known_error": "We have no test on the bands of thorium, whose masses depend strongly on the functional."}, "notes": ["A carrier's mass is the harmonic mean over directions.", "The distance to the next band is the least at one k-point, among the states within 0.1 eV of the edge.", "In reality an actinide's 5f bands are much changed by spin–orbit coupling and by correlation, which are left out, so the figures for any edge that is made of them are only a rough guide.", "The remaining notes are on the crystal's structure and ground state.", "The gap in r²SCAN is typically 20 to 30% too narrow, by our tests.", "With spin–orbit coupling a gap in r²SCAN is usually too narrow, so it needn't be nearer the real one than the gap without."], "values": {"electron_mass_mₑ": 0.6, "electron_masses_by_direction_mₑ": {"along b": 0.58, "at 15° from the normal to the ab plane": 0.59, "at 15° from a": 0.64}, "electron_density_of_states_mass_mₑ": 0.59, "effective_density_of_conduction_states_at_300_K_per_cm3": 1.1e+19, "conduction_bottom_at": "Γ", "distance_to_the_next_conduction_band_eV": 0.34, "hole_mass_mₑ": 1.8, "hole_masses_by_direction_mₑ": {"at 13° from [10−1]": 0.73, "at 11° from [101]": 5.5, "along b": 7.3}, "hole_density_of_states_mass_mₑ": 2.9, "effective_density_of_valence_states_at_300_K_per_cm3": 1.2e+20, "valence_top_at": "Γ", "distance_to_the_next_valence_band_eV": 0.17}, "structure": {"cell": {"a": 6.735, "b": 3.781, "c": 6.938, "beta": 109.7}, "sites": [["Rb", "1a", 0, 0, 0], ["Rb", "1e", 0.5, 0.5, 0], ["Ba", "1f", 0, 0.5, 0.5], ["Th", "1g", 0.5, 0, 0.5], ["O", "2m", 0.2772, 0, 0.683], ["O", "2n", 0.2985, 0.5, 0.3142]], "relaxed_in": "r²SCAN", "starting_structure": "a calculated one from the Alexandria database"}, "ground_state": {"method": "r²SCAN", "program": "dft", "energy_above_hull_meV_per_atom": 10, "magnetic_order": "none"}, "run_times": {"this_property": ["r²SCAN single point with band energies (8 atoms, 54 k-points, bands at 100 k-points): 13 s on 4 vCPUs (Intel Xeon).", "r²SCAN single point with band energies, 4 runs (8 atoms, 54 k-points): from 4 s (bands at 259 k-points) to 16 s (bands at 320 k-points) on 16 vCPUs, summing to 44 s.", "BoltzTraP2, band interpolation and Boltzmann transport (8 atoms, 5 bands, 617 irreducible k-points): 8 s on 4 vCPUs (AMD EPYC).", "Together these used 13 vCPU-minutes."]}}